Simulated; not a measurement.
{"formula": "NaCdVO4", "space_group": "Cmcm", "property": "Seebeck coefficient against doping and temperature", "of": {"carriers": "electrons"}, "method": {"name": "Boltzmann equation at a constant relaxation time, on HSE06's bands with spin–orbit coupling, as our own script fitted them to its levels and r²SCAN's", "program": "The DFT code and BoltzTraP2 26.3.1", "known_error": "In our only tests with gaps over 1 eV in r²SCAN, on three oxides and TiCoSb, whose gaps reach 2.2 eV, it fell short of all 14 measured coefficients, typically by a third."}, "notes": ["BoltzTraP2 interpolated the bands from 74 k-points that symmetry leaves distinct, and misses further points near the edges by about 1 meV.", "Each mass is that of one parabolic band with as many electrons and the same conductivity or Seebeck coefficient.", "The values without an axis are for grains of all orientations side by side.", "While one sign of carrier conducts, the coefficient depends on how the relaxation time changes with energy, and not on its length. The second set of values has scattering in proportion to the density of states, which in doped crystals missed measurements by more, nearly always falling short, and sometimes had the wrong sign.", "Doping only moves the Fermi level in the static crystal's bands, which is crude at 10²¹ per cm³. Phonon drag and polarons are left out, and whether the crystal can be so doped or so heated isn't calculated.", "The remaining notes are on the crystal's structure and ground state.", "In a chromate or an alkali metal's vanadate, the gap in r²SCAN can be too wide, as four were by 15 to 23% in our tests."], "caution": "Some of these results are doubtful; see the notes after them.", "structure": {"cell": {"a": 5.828, "b": 9.129, "c": 7.034}, "sites": [["Na", "4c", 0, 0.3174, 0.25], ["Cd", "4a", 0, 0, 0], ["V", "4c", 0, 0.6498, 0.25], ["O", "8f", 0, 0.2423, 0.5562], ["O", "8g", 0.242, 0.5373, 0.25]], "relaxed_in": "r²SCAN", "starting_structure": "a calculated one from the Materials Project"}, "values": {"net_doping_per_cm3": [1e+18, 1e+19, 1e+20, 1e+21], "seebeck_coefficient_microvolt_per_K": {"300 K": [-653, -456, -265, -125], "600 K": [-785, -587, -391, -210], "900 K": [-836, -638, -440, -246]}, "seebeck_coefficient_with_scattering_by_density_of_states_microvolt_per_K": {"300 K": [-573, -375, -185, -29], "600 K": [-689, -491, -295, -117], "900 K": [-761, -563, -365, -178]}, "seebeck_coefficient_by_axis_microvolt_per_K": {"a": {"300 K": [-691, -494, -310, -213], "600 K": [-860, -662, -465, -274], "900 K": [-881, -683, -484, -284]}, "b": {"300 K": [-657, -460, -269, -130], "600 K": [-788, -590, -394, -211], "900 K": [-841, -643, -445, -251]}, "c": {"300 K": [-645, -447, -255, -101], "600 K": [-756, -558, -361, -178], "900 K": [-807, -609, -411, -217]}}, "conductivity_over_relaxation_time_1e18_per_ohm_m_s": {"300 K": [0.0095, 0.094, 0.91, 7.0], "600 K": [0.0061, 0.061, 0.6, 5.4], "900 K": [0.0046, 0.046, 0.45, 4.2]}, "conductivity_over_relaxation_time_by_axis_1e18_per_ohm_m_s": {"a": {"300 K": [0.0034, 0.034, 0.33, 3.3], "600 K": [0.0039, 0.039, 0.39, 4.1], "900 K": [0.0039, 0.039, 0.39, 3.9]}, "b": {"300 K": [0.0063, 0.063, 0.61, 4.9], "600 K": [0.0042, 0.042, 0.42, 3.7], "900 K": [0.0032, 0.032, 0.32, 3.0]}, "c": {"300 K": [0.019, 0.19, 1.8, 13], "600 K": [0.01, 0.1, 1.0, 8.3], "900 K": [0.0067, 0.066, 0.66, 5.9]}}, "fermi_level_above_the_conduction_band_bottom_eV": {"300 K": [-0.13, -0.07, -0.01, 0.08], "600 K": [-0.34, -0.22, -0.1, 0.03], "900 K": [-0.58, -0.4, -0.22, -0.03]}, "conductivity_mass_in_electron_masses": {"300 K": [3.0, 3.0, 3.1, 4.0], "600 K": [4.6, 4.6, 4.7, 5.3], "900 K": [6.2, 6.2, 6.2, 6.6]}, "seebeck_mass_in_electron_masses": {"300 K": [3.4, 3.5, 3.6, 4.8], "600 K": [4.8, 4.8, 4.9, 5.2], "900 K": [4.7, 4.7, 4.7, 4.7]}, "highest_power_factor_over_relaxation_time_1e10_W_per_m_K2_s": {"300 K": 11, "600 K": 24, "900 K": 26}, "doping_at_that_power_factor_per_cm3": {"300 K": 1e+21, "600 K": 1e+21, "900 K": 1e+21}, "seebeck_coefficient_at_that_power_factor_microvolt_per_K": {"300 K": -125, "600 K": -210, "900 K": -246}, "gap_of_these_bands_eV": 4.7}, "ground_state": {"method": "r²SCAN", "program": "dft", "energy_above_hull_meV_per_atom": 0, "magnetic_order": "none"}, "notes_on_the_results": {"notes": ["The bands are r²SCAN's, corrected by a fit to HSE06's own levels at 38 k-points. Near the edges the fit misses a point that is left out of it by about 3 meV, on average.", "The bands have a gap of 4.70 eV, against a gap of 3.56 eV in r²SCAN with spin–orbit coupling.", "Within 0.3 eV of their bottom, the conduction bands have minima at the zone-boundary point k = (0, 1, 0) (one valley) and at a point near k = (0.11, 0, 0) (2 valleys, 0.26 eV higher). Here k is in the reciprocal axes of the conventional cell. Valleys with a barrier of under 15 meV between them count as one.", "The highest power factor is sought among the dopings of 10¹⁷ to 10²¹ per cm³ that give the coefficient the carriers' own sign, and leave the Fermi level within 0.5 eV of the gap. At 300, 600 and 900 K it is still rising at one of those limits.", "The remaining notes are on the crystal's structure and ground state.", "Learned potentials relaxed some other structures of this formula and put them higher, and DFT didn't calculate them, so one may still be lower."]}, "run_times": {"this_property": ["r²SCAN+SOC single point with band energies, 4 runs (14 atoms, 48 k-points): from 7 s (bands at 4 k-points) to 18 s (bands at 52 k-points) on 16 vCPUs (AMD EPYC), summing to 48 s.", "Gaussian-process model of a hybrid's correction to the bands, 3 runs: 1 s each on 4 vCPUs (AMD EPYC), summing to 3 s.", "HSE06+SOC single point with band energies, 2 runs (14 atoms, 3×3×3 k-mesh, light settings): 63 s (bands at 12 k-points) and 1.7 min (bands at 18 k-points) on 16 vCPUs (AMD EPYC).", "BoltzTraP2, band interpolation and Boltzmann transport (14 atoms, 12 bands, 74 irreducible k-points): 5 s on 4 vCPUs (AMD EPYC).", "BoltzTraP2, band interpolation and search for valleys (14 atoms, 12 bands, 74 irreducible k-points): 2 s on 4 vCPUs (AMD EPYC).", "Together these used 57 vCPU-minutes."]}}